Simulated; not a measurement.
{"formula": "EuB6", "space_group": "Pm-3m", "property": "relaxed structure and ground state", "method": {"name": "HSEsol", "program": "dft", "in_general": "The crystal is relaxed with density functional theory in a plane-wave PAW code, using HSEsol, a hybrid of PBEsol with a quarter of exact exchange at short range, with spin. DFT starts from a learned potential's guess (PET-MAD or PET-OMat) where that lies near the starting structure, and from the starting structure too where the guess goes far. A few collinear magnetic orders are tried wherever a moment survives, and the relaxation keeps the starting symmetry unless such an order lowers it. All this is at 0 K, for perfectly ordered crystals, without zero-point energy, spin–orbit coupling, a Hubbard U or long-range dispersion forces. Here r²SCAN relaxes each crystal first and searches its magnetic orders. HSEsol then relaxes it again on a coarser k-mesh, and its energy is corrected to the usual mesh by the change that r²SCAN shows between the two. In HSE06, where we tested it, that leaves an error of about 2 meV per atom in an insulator, and up to 20 in a metal. Where both functionals give a crystal no moments and a gap of over 0.15 eV, and r²SCAN shows that the coarser mesh displaces its structure, that is corrected in the same way.", "caveats": ["HSEsol keeps HSE06's screening length, which HSE06's authors chose partly by its agreement with 13 solids' measured band gaps."]}, "notes": ["Eu's 4f electrons are in the valence. Functionals often place such levels poorly, and we haven't tested HSEsol on them.", "HSEsol began from r²SCAN's result, and ran on a coarser k-mesh. Its energy is corrected to the usual mesh by the change that r²SCAN shows between the two, which in a metal leaves it uncertain by 5 to 20 meV per atom."], "values": {"volume_Å3_per_atom": 10.18, "density_g_per_cm3": 5.05, "formation_energy_eV_per_atom": -0.493, "band_gap_eV": 0.0, "magnetic_order": "ferromagnetic", "net_spin_moment_μB_per_formula_unit": 6.98, "largest_atomic_spin_moment_μB": 6.86}, "structure": {"cell": {"a": 4.146}, "sites": [["Eu", "1a", 0, 0, 0], ["B", "6f", 0.2027, 0.5, 0.5]], "relaxed_in": "HSEsol", "starting_structure": "a measured one from the Crystallography Open Database", "before_relaxation": {"space_group": "Pm-3m", "cell": {"a": 4.19}, "sites": [["Eu", "1a", 0, 0, 0], ["B", "6f", 0.2043, 0.5, 0.5]]}}, "measured": ["Measured at an unlisted temperature: a = 4.190 Å (Tarascon et al., Solid State Communications, 1981; COD 1008905). The relaxed volume is 3.1% smaller. In the measured cell, the relaxed fractional coordinates put every atom within 0.01 Å of its measured place."], "notes_on_the_results": {"notes": ["Relaxed EuB₆: space group Pm-3m, 7 atoms in the primitive cell, 10.18 Å³ per atom, 5.05 g/cm³", "Neighbours: Eu has 24 B at 3.05 Å. B has 5 B (1 at 1.68 and 4 at 1.74 Å) and 4 Eu at 3.05 Å.", "Formation energy: −0.493 eV per atom, from distorted bcc Eu (space group Cmme, antiferromagnetic in the lowest state that our search found in HSEsol) and α-rhombohedral B (space group R-3m).", "Magnetism: ferromagnetic, with a net moment of 6.98 μB per formula unit (μ₀M = 1.141 T). The moments within atomic spheres, whose radii are about 0.4 of each atom's shortest bond and so grow with it, are Eu 6.86 μB. r²SCAN searched the magnetic orders from four collinear starts, and its best with opposed spins was then relaxed in HSEsol too. In HSEsol that lies 6.8 meV per Eu above parallel spins, give or take 140 on these k-meshes, which is too little to rank them. In r²SCAN itself, the best order with opposed spins lies 3.8 meV per Eu above parallel spins.", "r²SCAN had relaxed the crystal to 10.23 Å³ per atom.", "Band gap (HSEsol): none, so it is a metal."]}, "run_times": {"this_calculation": ["r²SCAN single point, 10 runs (spin-polarised): from 2 s (7 atoms, 128 k-points) to 29 s (14 atoms, 128 k-points) on 4 vCPUs (AMD EPYC), summing to 1.8 min.", "r²SCAN single point, 2 runs (14 atoms, spin-polarised): 10 s (576 k-points) and 23 s (686 k-points) on 16 vCPUs.", "r²SCAN relaxation (7 atoms, 9×9×9 k-mesh, spin-polarised, 5 steps): 14 s on 4 vCPUs (AMD EPYC).", "HSEsol single point, 4 runs (spin-polarised): from 31 s (7 atoms, 256 k-points) to 2.2 min (14 atoms, 128 k-points) on 16 vCPUs, summing to 4.6 min.", "PBEsol+U single point, 4 runs (spin-polarised): from 1 s (7 atoms, 32 k-points) to 3 s (14 atoms, 16 k-points) on 4 vCPUs (AMD EPYC), summing to 8 s.", "PBEsol+U search for the lowest filling of the orbitals, 2 runs (spin-polarised, light settings): 2 s (7 atoms, 32 k-points) and 4 s (14 atoms, 16 k-points) on 4 vCPUs (AMD EPYC).", "HSEsol relaxation, 2 runs (spin-polarised, 4 steps): 1.9 min (7 atoms, 256 k-points) and 2.8 min (14 atoms, 128 k-points) on 16 vCPUs (AMD EPYC).", "Together these used 2.8 vCPU-hours."]}}